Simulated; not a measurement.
{"formula": "La2Pd3Zn2", "space_group": "C2/m", "property": "orbital make-up of the electronic states", "method": {"name": "r²SCAN, with Löwdin's projections of the states", "program": "our DFT code", "known_error": "In our tests on 61 crystals, our DFT code and VASP agreed within 0.05 eV on a centre and 1 point on a share nine times in ten, but another choice of orbitals often changes a share by 10 to 60% of itself, and typically moves a centre by 0.1 eV, or by 0.3 for an early metal's d and 0.7 for a metal's p."}, "notes": ["Our DFT code projects the states on free atoms' orbitals, made orthogonal by Löwdin's method, and our own script averages over energy, so counts and shares are approximate.", "A shell's centre is the mean energy of the middle 80% of its filled states, over all its element's atoms, and its marks are the means around their 10% and 90% points. Its count includes its share of the bonds, so a formally empty shell has one too.", "In our tests against measurement (in arXiv:1505.05245 and arXiv:2007.11150), r²SCAN put the d states of Zn and Cd 1.6 to 3.2 eV too high.", "Energies are from the Fermi level, and states are counted down to −12 eV, or −17 for La 5d and Zn 3d. A shell may have gaps between its marks, so its centre is a mean and needn't be a level. Weight in a distant band can pull a mark far out, and the centre too.", "Densities of states are of both spins, and are converged to about 5%, except beside narrow peaks and in dips. Those at the Fermi level are averaged over about 0.1 eV, so beside a steep edge they take in its tail.", "The rest of the states lies in shells that aren't named, such as most elements' outer s, or in no orbital, as between the atoms. Most metals' empty p shells aren't projected on, so their neighbours' counts and shares take in part of that weight.", "The d shell of La is wide enough to take in part of the neighbours' states, so its weight in the filled states and at the Fermi level can be too high.", "The f shell of La is empty in the free atom, so its count is mixed in from other states, and its weight in the filled states and at the Fermi level depends much on the projection."], "values": {"filled_shells": {"La 5d": {"electrons_per_atom": 2.3, "centre_eV": -2.2, "lower_mark_eV": -5.1, "upper_mark_eV": -0.2}, "La 4f": {"electrons_per_atom": 0.2, "centre_eV": -2.01, "lower_mark_eV": -4.5, "upper_mark_eV": -0.2}, "Pd 4d": {"electrons_per_atom": 9.4, "centre_eV": -3.01, "lower_mark_eV": -4.2, "upper_mark_eV": -2.0}, "Zn 3d": {"electrons_per_atom": 9.9, "centre_eV": -7.38, "lower_mark_eV": -7.5, "upper_mark_eV": -7.3}}, "states_at_the_fermi_level_per_eV_per_atom": 0.57, "mean_states_per_eV_per_atom_in_ranges_from_the_fermi_level": {"−1.5 to 0 eV": 0.5, "−0.3 to 0 eV": 0.54, "0 to 0.3 eV": 0.62, "0 to 1.5 eV": 0.62}, "shares_at_the_fermi_level_percent": {"La 5d": 52, "Pd 4d": 13, "La 4f": 5, "the rest": 30}, "states_at_the_fermi_level_per_eV_per_atom_of_its_element": {"La 5d": 1.04, "La 4f": 0.097, "Pd 4d": 0.18, "Zn 3d": 0.01}}, "structure": {"cell": {"a": 10.772, "b": 4.026, "c": 7.098, "beta": 110.69}, "sites": [["La", "4i", 0.3742, 0, 0.2425], ["Pd", "2a", 0, 0, 0], ["Pd", "4i", 0.1275, 0, 0.4379], ["Zn", "4i", 0.348, 0, 0.775]], "relaxed_in": "r²SCAN", "starting_structure": "a calculated one from the Alexandria database"}, "ground_state": {"method": "r²SCAN", "program": "our DFT code", "energy_above_hull_meV_per_atom": 90, "magnetic_order": "none"}, "notes_on_the_results": {"notes": ["Within 1.5 eV of the Fermi level the density of states, per eV and atom and averaged over about 0.1 eV, is highest (0.77) at +0.30 eV. Within 1.5 eV of the Fermi level it is lowest (0.38) at the lower end of that range.", "The remaining notes are on the crystal's structure and ground state.", "Another structure of this formula, one from Alexandria in space group Cmcm, lies 81 meV per atom below the crystal."]}, "run_times": {"this_property": ["Our DFT code, r²SCAN single point with density of states (7 atoms, 600 k-points, 3,240-point k-mesh for the density of states): 74 s on 16 vCPUs (Intel Xeon)."]}}